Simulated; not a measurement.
{"step": "Cu(P(CH3)3)(acac)* → Cu(P(CH3)3)* + acac*", "covered_by": "CH3*, 10 in the cell, or 5.5 a nm²", "abbreviations": {"acac": "acetylacetonate, C5H7O2"}, "face": "θ-CuAl₂(001)", "about": "Part of a network of reactions for the thermal atomic layer deposition of CuAl2 on itself. The slab was cut from the crystal at rev-vdW-DF2's lattice (a = 6.044, c = 4.870 Å), and is 7.1 Å thick, with its lowest 55% of atoms held and Al outermost. In rev-vdW-DF2 it had the lowest surface energy of 29 endings of 9 low-index faces that aren't polar, each in its smallest cell, at chemical potentials midway between those of the film's equilibria with its two neighbouring solids. In rev-vdW-DF2's tests of this slab with Cl, CO and an adatom, a finer k-mesh than the energies' moved an energy of adsorption by up to 0.07 eV (5.8%), a wider cell (where the site was the same) by 0.02 eV (1.8%), and more held layers by 0.10 eV (8.0%), where the percentages are of those energies' mean size. The film is taken to be this form of the crystal, though it may grow in another, or be amorphous.", "method": "Plane-wave PAW DFT in our DFT code. rev-vdW-DF2 made the structures and vibrations, from starts that learned potentials proposed, and r²SCAN+rVV10, optB88-vdW and RPBE are single points on those structures. optB88-vdW is close kin to rev-vdW-DF2, so their agreement shows little. RPBE has no dispersion, so it binds large fragments too weakly, to the slab and to each other. A star marks what is adsorbed. Energies are electronic, with no zero-point energy unless they say so. PET-MAD ran with D3 dispersion. The slab is Al80Cu30, with its lowest 60 atoms held, in a cell of 1.83 nm² by 25 Å, with a dipole correction. Its k-mesh is 2×2 shifted for structures and 3×3 for energies, which are extrapolated from a Gaussian smearing of 0.2 eV. Each energy had a search for lower electronic states. rev-vdW-DF2's also tested for a magnet, and the other methods have spin only where it found one. In a bond or a structure the slab's atoms are marked (s) and the layer's (l), and z is from the slab's highest atom under the layer alone. Atoms count as bonded within 1.22 times the sum of their covalent radii plus 0.1 Å, and hollows of different stacking aren't told apart. Wavenumbers are with the slab held still, so by the reduced mass the stretch of a bond to one of its atoms is too low, by up to about half where that atom is much the lighter. The layer is held still too, so the stretch of a heavy atom's bond to one of its light atoms can be several times too low. The layer's copies are spectators, and whatever the equation names is added to them. Every structure has that same count, which stay whole on the slab but are arranged anew, and its energy is taken against the layer alone, as its own search arranged it, which needn't be the lowest way. What is added can squeeze the spectators into the rest of a small cell, which can cost more than on a wide face at this coverage. Only a metal atom that is added, bare or in a complex, may bond to spectators, and not if one of its ligands is their like. Any other bond to one counts as another species, and so as another step. Whether such a layer would form, or last at a process's temperature, isn't tested here. Each reactant and product is at its lowest found, in a cell of its own with the whole layer. But Cu(P(CH3)3)(acac)* was sought by landing the free molecule, so a lower form may lie behind a barrier. A path may pass through such a form, and the values still count from the given one.", "the_layer_alone_in_rev-vdW-DF2": {"copies_by_their_bonds": {"C to 1 Al": 10}, "it_rebuilds_the_face": "It moves atoms of the slab by up to about 0.9 Å."}, "search": "The learned potential PET-MAD began 32 scans, tried tops in 64 further arrangements of the spectators, and refined the lowest. DFT tried 4 of its lowest paths, and a lower one may exist. Moves between sites, of the spectators too, are taken to be faster than the step.", "known_errors": ["Against 15 barriers of small molecules on Ru, Rh, Ir and NiAl, derived from measurements (three are those of functionals that match molecular beams, one of them RPBE), the mean absolute error was 0.41 eV (46% of the mean size) in rev-vdW-DF2, 0.50 (55%) in r²SCAN+rVV10, 0.35 (39%) in optB88-vdW and 0.16 (18%) in RPBE. On average rev-vdW-DF2 put the 7 from the gas 0.56 eV (77%) too low, the 5 splittings on the surface 0.29 eV (31%) too low and the 3 recombinations 0.28 eV (22%) too high. In rev-vdW-DF2, 29 differences between them of over 0.2 eV (0.87 on average) were 58% off, and 86% had the right sign. So rev-vdW-DF2 missed our pass mark (0.2 eV and 25%, with differences under 50% off and 85% right in sign). RPBE met it. Trends between faces are barely tested. No measured case had a halogen, a precursor or a large ligand, or was on Mo or a silicide.", "In all 26 whole reactions that were checked against tabulated enthalpies (of metal halides, carbonyls and RuO₄), all four methods put the way from the gaseous precursor to the film too far uphill, by a mean 1.6 to 1.9 eV a molecule (47% to 57% of the mean size). Their spread doesn't show this error, and how it's shared among the steps is unknown.", "That check is of clean faces. Among spectators only two values were checked, water's binding among O on Ru and CO's barrier to burning among O on Rh (with 0.44 of a layer, against the measured 0.5), and the mean absolute error was 0.18 eV (20% of the mean size) in rev-vdW-DF2, 0.33 (37%) in r²SCAN+rVV10, 0.18 (21%) in optB88-vdW and 0.27 (30%) in RPBE. These are too few for a pass.", "A lower arrangement may exist. A fragment that is no step's reactant has seldom had such a start.", "Of 161 random states and tops on covered faces, a search twice as long from another seed found one lower by over 0.1 eV for 29 (18%), by 1.12 eV at most, and only a higher one for 25. It found one for 1 of the 2 that had none.", "In 14 random cases with no spin in the narrower cells, VASP's r²SCAN+rVV10 gave the saddles' heights over their two ends within 0.008 eV of this program's on average (1.0% of their mean size), and 0.04 eV at worst."], "outcome": "On the lowest proposed path DFT couldn't converge this step's saddle, so the barrier is only an estimate, which may be too high or too low. The top is no stationary point: DFT relaxed it with its reacting coordinates held where PET-MAD's path was highest, and with springs on any other bond within the adsorbate that was about to part. ", "top_above_the_free_molecule_eV": {"clean": {"rev-vdW-DF2": -3.55, "r²SCAN+rVV10": -3.79, "optB88-vdW": -3.79, "RPBE": -1.59}}, "entrance": "PET-MAD pressed the molecule through the layer onto the slab and lifted it off in several ways, and DFT relaxed only the highest point of the lowest one or two, with the height of its centre held and springs that keep its bonds from stretching far, which can raise it. A point whose layer then moved by over 0.8 Å is passed over, so the easiest way in may be lower. It lay 3.9 Å from the slab, and at -0.36 eV against the free molecule in rev-vdW-DF2. So no clear barrier over the gas was seen, but the potential may hide one further in. The layer moved by up to 0.6 Å in that relaxation, so a point further in may lie higher.", "in_rev-vdW-DF2": {"apart": {"Cu(P(CH3)3)(acac)*": "Cu to 2 Al; O to 1 Al; C to 1 Al; O to 2 Al"}, "at_the_top": {"bonds_to_the_slab_Å": {"Cu1–Al(s)": [2.41, 2.44, 2.59], "O7–Al(s)": [1.81], "C10–Al(s)": [2.13], "O15–Al(s)": [1.84, 1.88]}, "own_bonds_Å": {"C2–C6": 1.5, "C6–O7": 1.36, "C6–C8": 1.35, "C8–C10": 1.48, "C10–C11": 1.52, "C10–O15": 1.51, "Cu1–P20": 2.25, "C16–P20": 1.83, "P20–C21": 1.82, "P20–C25": 1.83}, "bader_charge_e": -2.83, "bader_charges_e": {"Cu1": -0.67, "C2": 0.03, "C6": 0.55, "O7": -1.34, "C8": -0.06, "C10": -0.16, "C11": 0.01, "O15": -1.43, "C16": -0.53, "P20": 1.56, "C21": -0.56, "C25": -0.53}, "work_function_eV": {"the_layer_alone": 4.52, "with_it": 3.81}, "wavenumbers_cm-1": "52 57 69 78 89 104 113 117 132 149 157 165 180 184 192 210 219 225 236 252 262 274 291 297 332 338 419 488 526 549 583 656 657 708 717 726 769 780 824 831 887 928 937 944 945 989 1007 1018 1040 1160 1183 1269 1270 1291 1314 1341 1353 1391 1398 1403 1408 1412 1412 1418 1421 1424 1438 1614 2904 2917 2940 2944 2952 2960 2980 3019 3026 3027 3030 3036 3044 3063 3063 3069", "to_the_nearest_spectators_Å": ["H23–H(l) 1.97", "H24–H(l) 2.12", "H12–H(l) 2.17"]}}, "notes": ["On the clean face, the Cu–O distance is already 2.24 Å in the minimum before the saddle, which is past what counts as a bond.", "In RPBE the reactant lies above the free molecule at this structure, so barriers and rates from that state mean little there."], "doubts": ["Some of these results are doubtful; see the notes after them."], "notes_on_the_results": {"doubts": ["Cu(P(CH3)3)(acac)*, with the layer, moves an atom of the slab by about 0.87 Å, so it doesn't simply lie on the face as that was cut.", "On PET-MAD 32 of 112 starts of Cu(P(CH3)3)(acac)* broke up, so it may split where it reaches the slab, as most of those starts put it in a ready hole in the layer. Its state is only the lowest that stayed whole.", "The top, with the layer, moves an atom of the slab by about 1.05 Å, so it doesn't simply lie on the face as that was cut."]}, "run_times": ["a search for a fragment's layers with the learned potential PET-MAD (210 atoms): 7,570 s on 16 vCPUs (AMD EPYC).", "anneals by molecular dynamics, and relaxations with a learned potential, and not DFT (150 atoms): 163 s on one shared H100.", "relaxations with a learned potential, and not DFT (150 atoms): 1 s on one shared H100.", "rev-vdW-DF2 relaxation of a slab in our DFT code, 5 runs (150 atoms): 147 to 912 s each on 16 vCPUs (AMD EPYC, Intel Xeon).", "rev-vdW-DF2 single point on a slab in our DFT code, with a search for lower electronic states, 4 runs (150 to 178 atoms): 43 to 262 s each on 16 vCPUs (AMD EPYC).", "a search for a fragment's poses with the learned potential PET-MAD (138 atoms): 2,880 s on 16 vCPUs (AMD EPYC).", "a search for a step's saddles with the learned potential PET-MAD, 2 runs (138 to 178 atoms): 1,628 to 3,041 s each on 16 vCPUs (AMD EPYC, Intel Xeon).", "a search for a fragment's poses among spectators with the learned potential PET-MAD (178 atoms): 5,472 s on 16 vCPUs (Intel Xeon).", "rev-vdW-DF2 search for a saddle and its ends in our DFT code, with the learned potential PET-MAD choosing the steps (178 atoms): 2,889 s on 16 vCPUs (AMD EPYC).", "r²SCAN+rVV10 single point on a slab in our DFT code, with a search for lower electronic states, 2 runs (150 to 178 atoms): 486 to 491 s each on 16 vCPUs (Intel Xeon).", "optB88-vdW single point on a slab in our DFT code, with a search for lower electronic states, 2 runs (150 to 178 atoms): 79 to 148 s each on 16 vCPUs (AMD EPYC, Intel Xeon).", "RPBE single point on a slab in our DFT code, with a search for lower electronic states, 2 runs (150 to 178 atoms): 110 to 232 s each on 16 vCPUs (Intel Xeon).", "rev-vdW-DF2 force constants of an adsorbate by finite differences in our DFT code, 5 runs (178 atoms): 769 to 1,297 s each on 16 vCPUs (AMD EPYC, Intel Xeon)."]}